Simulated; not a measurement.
{"formula": "C2H2CaO4", "space_group": "P4_32_12", "property": "lattice thermal conductivity", "of": {"temperature_K": 600}, "method": {"name": "the phonons' Boltzmann equation with three-phonon, four-phonon and isotope scattering, and wave-like tunnelling between branches, on forces from r²SCAN+rVV10", "program": "The DFT code, phono3py 4.13 and FourPhonon 1.3, with our own scripts for the force constants", "known_error": "In our tests near 300 K, some in PBEsol, crystals that were too anharmonic for this method or had imaginary modes came out at 0.3 to 4 times the measured value."}, "notes": ["An element's sites are numbered in the order in which the structure lists them.", "Wavevectors q are in the reciprocal axes of the conventional cell.", "The remaining notes are on the crystal's structure and ground state.", "The gap in r²SCAN+rVV10 is typically 20 to 30% too narrow, by our tests."], "caution": "Some of these results are doubtful; see the notes after them.", "values": {"conductivity_W_per_m_K": null}, "structure": {"cell": {"a": 6.793, "c": 8.912}, "sites": [["Ca", "4a", 0.211, 0.211, 0], ["H", "8b", 0.1086, 0.6733, 0.1855], ["C", "8b", 0.1806, 0.701, 0.0766], ["O", "8b", 0.0552, 0.2784, 0.245], ["O", "8b", 0.1251, 0.7843, 0.4612]], "relaxed_in": "r²SCAN+rVV10", "starting_structure": "a measured one from the Crystallography Open Database"}, "ground_state": {"method": "r²SCAN+rVV10", "program": "dft", "energy_above_hull_meV_per_atom": 147, "magnetic_order": "none"}, "notes_on_the_results": {"notes": ["The conductivity isn't settled, since at 600 K the calculated widths of its phonons are on average 85.9% of their frequencies, counting none as over 100%, and we trust this perturbation theory only up to 8%. Without four-phonon scattering, whose calculated rates are unsure once they are so high, the mean width would be 22.3%. The fitted force constants give no imaginary phonon.", "The solution itself came to 3.19 W/(m K), as a mean over directions. That and the figures below may be far off, and count as no values. In our tests, crystals that were too anharmonic mostly came out at 0.4 to 0.9 times their measured conductivities, but CuI at 4 times. The force constants were fitted to the forces in 40 randomly displaced supercells, with Born charges found by perturbation theory with r²SCAN.", "By direction, the solution came to 2.90 W/(m K) in the plane of a and b, and 3.77 along c.", "The heat capacity is 2.66 MJ/(m³ K). In displacements as large as classical thermal motion's, the cubic forces are 21% of the harmonic ones. The strongest bonds set that figure, which says little of a loosely held atom. Over all the modes, most of which carry little heat, the phonons' widths are on average 85.9% of their frequencies, and would be 22.3% without four-phonon scattering. Four-phonon collisions make 91% of the scattering of those that carry the heat.", "Half of the heat is carried by phonons below 183 cm⁻¹, and nine tenths below 797, in a spectrum that reaches 2996 and whose widest gap runs from 1674 to 2986. Half is carried by free paths of over 0.01 nm, in modes that hold 10% of the heat capacity. Half is carried by phonons that are faster than 1.5 km/s, and half by those that live longer than 0.01 ps. These medians follow whichever modes still carry the heat, so more scattering can raise them.", "By frequency, in steps of 100 cm⁻¹ from zero, the shares of the heat are 37, 17, 16, 15, 0, 0, 0, 7 and 3%, with 4% above 900. By branch, counted from the lowest at each wavevector, the first 6 carry 9, 10, 4, 1, 2 and 2%, and the other 102 together 72%.", "These are the 8 modes with the largest shares of the heat on this mesh of 125 wavevectors, each with its number of equivalent wavevectors, its frequency, speed and lifetime, and their joint share: branch 2 at q = (0, 0, 1/5), ×2, 15 cm⁻¹, 2.2 km/s, 0.24 ps, 4.5%; branch 3 at q = (0, 0, 1/5), ×2, 31 cm⁻¹, 3.8 km/s, 0.06 ps, 3.1%; branch 60 at q = (2/5, 1/5, 1/5), ×16, 344 cm⁻¹, 2.9 km/s, 0.01 ps, 1.9%; branch 1 at q = (1/5, 0, 1/5), ×8, 18 cm⁻¹, 1.2 km/s, 0.07 ps, 1.9%; branch 2 at q = (0, 0, 2/5), ×2, 31 cm⁻¹, 2.0 km/s, 0.13 ps, 1.8%; branch 2 at q = (1/5, 0, 0), ×4, 17 cm⁻¹, 1.7 km/s, 0.05 ps, 1.5%; branch 2 at q = (1/5, 0, 1/5), ×8, 30 cm⁻¹, 2.3 km/s, 0.02 ps, 1.5%; branch 1 at q = (1/5, 0, 0), ×4, 14 cm⁻¹, 1.5 km/s, 0.06 ps, 1.4%. The modes nearest Γ also stand for the longer waves that the mesh misses, so their shares, and those of the lowest frequencies, depend on the mesh. The four-phonon rates are sampled at random, so the lifetime and share of a mode that is scattered mostly that way can be far off.", "It would be 4% higher without four-phonon scattering, the same with one isotope of each element, and the same by relaxation times, which treat every collision as resisting the flow. Tunnelling between modes gives 100% of it, or 3.2 W/(m K), which is left out of the shares of the heat above. In grains of 100 nm, whose walls scatter every phonon, it is 3.19 W/(m K), or 100% as much. That includes 3.2 W/(m K) of tunnelling, which was calculated again with the walls' scattering added to the modes' widths. Of the heat in those grains, tunnelling aside, half is carried below 183 cm⁻¹ and nine tenths below 797, and the lowest three branches carry 22%. With tunnelling, the conductivity within such a grain is 2.90 W/(m K) along a, 2.90 along b and 3.77 along c. Tunnelling isn't calculated again for the mean values without four-phonon scattering and with one isotope of each element, but is held at 3.2 W/(m K).", "By the fitted force constants, the lowest optical mode at Γ is 43 cm⁻¹, with 64% of its kinetic energy on O (42% on O2 and 22% on O1) and 29% on Ca; and the lowest mode of the waves that double the cell, at Z, is 26 cm⁻¹, moving the atoms mostly perpendicular to c, with 59% of its kinetic energy on O (33% on O2 and 26% on O1), 26% on Ca and 15% on C. Under 40 cm⁻¹ the fit can be off by tens of cm⁻¹, and can hide a weak instability. A mode can be low because its atoms are heavy, so these shares needn't show which atom is held most loosely.", "At 600 K its phonons are strongly damped. Heat then also shifts their frequencies, which is left out, and can change the value by a third or more. The widths and the four-phonon share may be too high, and the conductivity too low, since the crystal has stiff bonds, with phonons up to 2996 cm⁻¹, and where such bonds swing, as in a molecular ion, this method can overstate four-phonon scattering. Hydrogen's zero-point motion is large, and its effect on the force constants is left out. In our test, r²SCAN gave LiH 1.5 times its measured conductivity, and NaH 3 times a pressed pellet's.", "In its harmonic spectrum, by frozen waves, a mode at Γ or on the zone's boundary is too soft, beside the calculation's noise, to be sure of its frequency or that it's real."]}, "run_times": {"this_property": ["Drawing of randomly displaced supercells: 3 s on 4 vCPUs (AMD EPYC).", "r²SCAN+rVV10 single point, 44 runs: from 6 s (108 atoms, 4 k-points) to 31 s (180 atoms, 6 k-points) on 16 vCPUs, summing to 11 min.", "r²SCAN DFPT permittivity and Born charges with their ground state (36 atoms, 36 k-points, further k-points of its own for the field's response): 15 s on 16 vCPUs (AMD EPYC).", "phono3py and FourPhonon, phonon Boltzmann transport with three-phonon scattering and randomly sampled four-phonon processes, after a fit of force constants to given forces (36 atoms, 125 three-phonon q-points): 4.3 min on 16 vCPUs (AMD EPYC).", "Together these used 4.1 vCPU-hours."]}}